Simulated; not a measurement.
{"formula": "MnPt4Cu3", "space_group": "I4/mmm", "property": "relaxed structure and formation energy", "method": {"name": "r²SCAN", "program": "our DFT code", "known_error": "On magnetic metals in our tests, it missed measured formation enthalpies by 0.08 eV per atom and volumes by 2% on average. Its competing phases and elements may have used any of our builds. Put on one zero, their energies agreed within 0.13 meV per atom in nine of ten, but about one magnetic run in fifty ended in another state."}, "notes": ["A learned potential took the relaxation's first steps, and DFT finished it. No distortion of lower symmetry was looked for, except any that an order of spins or orbitals brings, so the crystal may be unstable against one.", "The values with spin–orbit coupling rest on a further run, with no atom moved and the spins started along c. All the others leave it out. In our tests on six compounds, our DFT code and VASP differed by 0.01 eV per atom on average in the coupling's effect on the formation energy.", "The hull is built from a list of measured and predicted phases of these elements, in the same method. Most of those were relaxed by a learned potential and then loosely by DFT, which in a few left the potential's cell as it was.", "In our tests the cohesive energies of 22 transition metals missed by 0.4 eV per atom on average, and a compound carries its elements' errors in proportion.", "The states at the Fermi level are averaged over about 0.1 eV.", "A label such as Cu1 counts that element's sites, in the structure's order.", "The formation energy is relative to antiferromagnetic δ-Mn (lower in r²SCAN than its usual form), fcc Pt and fcc Cu.", "Our list of phases has no other structure of this formula, so none was compared.", "r²SCAN can give a metal moments that are too large, or that the real one lacks, and can choose the wrong order."], "structure": {"cell": {"a": 3.916, "c": 14.359}, "sites": [["Mn", "2a", 0, 0, 0], ["Pt", "8g", 0, 0.5, 0.1262], ["Cu", "2b", 0, 0, 0.5], ["Cu", "4e", 0, 0, 0.2506]], "relaxed_in": "r²SCAN", "before_relaxation": {"source": "a calculated one from the Alexandria database", "space_group": "I4/mmm", "cell": {"a": 3.941, "c": 14.537}, "sites": [["Mn", "2a", 0, 0, 0], ["Pt", "8g", 0, 0.5, 0.1255], ["Cu", "2b", 0, 0, 0.5], ["Cu", "4e", 0, 0, 0.2506]]}}, "values": {"formation_energy_eV_per_atom": -0.331, "energy_above_hull_meV_per_atom": 7, "cohesive_energy_eV_per_atom": 5.04, "band_gap_eV": 0.0, "states_at_fermi_level_per_eV_per_atom": 0.41, "unenhanced_sommerfeld_coefficient_mJ_per_K2_per_mol_of_atoms": 0.98, "density_g_per_cm3": 15.48, "volume_Å3_per_atom": 13.76, "magnetic_order": "antiferromagnetic", "kind_of_order_is_decided_in_this_method": true, "net_moment_μB_per_formula_unit": 0.0, "formation_energy_with_spin_orbit_eV_per_atom": -0.313, "band_gap_with_spin_orbit_eV": 0.0, "states_at_fermi_level_with_spin_orbit_per_eV_per_atom": 0.48, "dimensions_of_bonding": 3, "is_polar": false, "nearest_neighbours_Å": {"Pt–Cu": 2.64, "Mn–Pt": 2.67}, "neighbours": {"Mn": "8 Pt at 2.67 Å and 4 Cu at 2.77 Å [cuboctahedron]", "Pt": "6 Cu (2 at 2.64, 2 at 2.65 and 2 at 2.67 Å), 2 Mn at 2.67 Å and 4 Pt at 2.77 Å [cuboctahedron]", "Cu1": "8 Pt at 2.67 Å and 4 Mn at 2.77 Å [cuboctahedron]", "Cu2": "8 Pt (4 at 2.64 and 4 at 2.65 Å) and 4 Cu at 2.77 Å [cuboctahedron]"}, "shortest_distances_of_other_pairs_Å": {"Mn–Mn": 3.92}, "lowest_mixture_of_other_formulas": [{"formula": "PtCu", "space_group": "R-3m", "share_of_atoms": 0.5, "formation_energy_eV_per_atom": -0.184, "structure_is_from": "the Materials Project"}, {"formula": "MnPt2Cu", "space_group": "P4/mmm", "share_of_atoms": 0.5, "formation_energy_eV_per_atom": -0.491, "structure_is_from": "OQMD"}], "energy_above_that_mixture_meV_per_atom": 7}, "notes_on_the_results": {"notes": ["The relaxed crystal is itself among the listed phases, one from Alexandria."]}, "run_times": {"relaxation_and_ground_state": ["The learned potential PET-OMat, first guess at the structure, which DFT may not use (8 atoms): 9 s on 4 vCPUs (Intel Xeon).", "Our DFT code, r²SCAN single point, 6 runs (spin-polarised): from 6 s (8 atoms, 100 k-points) to 17 s (16 atoms, 196 k-points, light settings) on 4 vCPUs, summing to 66 s.", "Our DFT code, r²SCAN single point, 3 runs (16 atoms, spin-polarised, light settings): from 7 s (200 k-points) to 17 s (288 k-points) on 16 vCPUs (AMD EPYC), summing to 41 s.", "Our DFT code, r²SCAN single point (16 atoms, 480 k-points, spin-polarised): 4 s on one H100 GPU.", "Our DFT code, r²SCAN relaxation (8 atoms, 400 k-points, spin-polarised, 5 steps): 16 s on 4 vCPUs (AMD EPYC).", "Our DFT code, r²SCAN relaxation, 2 runs (16 atoms, spin-polarised, 4 steps): 42 s (480 k-points) and 60 s (200 k-points) on 16 vCPUs.", "Our DFT code, r²SCAN single point with band energies (16 atoms, 480 k-points, bands at 282 k-points, spin-polarised): 5 s on one H100 GPU.", "Our DFT code, r²SCAN single point with density of states (16 atoms, 96 k-points, 768-point k-mesh for the density of states, spin-polarised): 4 s on one H100 GPU.", "Our DFT code, r²SCAN+SOC single point with density of states (16 atoms, 96 k-points, 768-point k-mesh for the density of states): 42 s on one H100 GPU.", "Together these used 44 vCPU-minutes and 55 s of an H100."]}}